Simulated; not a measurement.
{"formula": "Zr3Ru2Ir", "space_group": "P4/mmm", "property": "electric field gradients and quadrupole couplings", "method": {"name": "r²SCAN", "program": "dft", "known_error": "These runs use's own PAW data, which differ from the ground state's."}, "notes": ["The gradients are for atoms at rest. Vzz is the tensor's principal value of largest size. A coupling is the size of eQVzz/h, for the isotope's tabulated quadrupole moment Q (Stone, IAEA, INDC(NDS)-0833, 2021). A site's number counts its element's sites in the structure's order.", "Spin–orbit coupling is left out, which can move the gradients at and beside Ir. In our tests it moved some heavy elements' by next to nothing, and Bi's in Bi₂Se₃ by over half."], "caution": "Some of these results are doubtful; see the notes after them.", "values": {"sites": {"Zr1": {"Vzz_1e21_V_per_m2": null}, "Zr2": {"Vzz_1e21_V_per_m2": 1.24, "asymmetry": 0.0, "isotope": "91Zr", "quadrupole_coupling_size_MHz": 5.27, "highest_NQR_line_MHz": 1.58}, "Ru": {"Vzz_1e21_V_per_m2": 0.03}, "Ir": {"Vzz_1e21_V_per_m2": -8.09, "asymmetry": 0.0, "Vzz_axis": "along c", "isotope": "191Ir", "quadrupole_coupling_size_MHz": 160, "highest_NQR_line_MHz": 79.8}}}, "structure": {"cell": {"a": 3.29, "c": 9.685}, "sites": [["Zr", "1a", 0, 0, 0], ["Zr", "2g", 0, 0, 0.3327], ["Ru", "2h", 0.5, 0.5, 0.1674], ["Ir", "1d", 0.5, 0.5, 0.5]], "relaxed_in": "r²SCAN", "starting_structure": "a calculated one from the Alexandria database"}, "ground_state": {"method": "r²SCAN", "program": "dft", "energy_above_hull_meV_per_atom": 37, "magnetic_order": "none"}, "notes_on_the_results": {"notes": ["In 10²¹ V/m², Vzz comes out as −0.14 (asymmetry 0.00) at Zr1. That isn't given as a value, since it changes much with the k-points.", "By Löwdin's projections in the DFT code, Ir's d orbitals hold 8.03 electrons, and dxy + dx²−y² − (dxz + dyz)/2 − dz² is +0.08, with z along the axis of Vzz. These counts move charge from anions to cations, so they compare only between sites with like neighbours, and to about 0.03 electron. A positive imbalance makes Vzz more positive, but uneven p orbitals, which aren't counted, often outweigh it.", "The gradient at Ir is less sure than the known error says.", "At Zr2 and Ru, a coarser mesh of k-points may change the gradient by up to a quarter, or by 0.04 × 10²¹ V/m² where it is small.", "At Ru the asymmetry comes out as 0.00, and 101Ru's coupling and highest NQR line as 0.326 and 0.098 MHz. Only Vzz is given as a value, and it shows only that the gradient is near zero, since in a metal so small a one may be mostly the k-mesh's noise."]}, "run_times": {"this_property": ["r²SCAN single point with electric field gradients (6 atoms, 3,888 k-points): 58 s on 4 vCPUs (Intel Xeon).", "r²SCAN single point with electric field gradients on a coarser k-mesh as a check (6 atoms, 1,800 k-points): 40 s on 4 vCPUs (Intel Xeon).", "r²SCAN single point (6 atoms, 864 k-points): 15 s on 4 vCPUs (AMD EPYC).", "Together these used 7.5 vCPU-minutes."]}}